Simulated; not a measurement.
{"formula": "Mg3Al13", "space_group": "Amm2", "property": "optical response and colour of a metal", "method": {"name": "r²SCAN", "program": "dft", "known_error": "In our tests on 21 metals, its reflectance near 633 nm missed the measured one by 4 percentage points in the median, but by 19 to 28 in copper, TiN and AuAl₂, and in an earlier test by 38 in VN."}, "notes": ["The spectrum is that of independent particles, without local fields or spin–orbit coupling. The free electrons' damping isn't calculated, but taken as 0.1 eV. The transitions between bands are smeared by 0.1 eV, and their lifetimes, which would smooth peaks and dips, are left out.", "A reflectance is a flat surface's at normal incidence, and the colour is that of its mirror reflection in daylight. They and ε are means over polarisations. The film is free-standing and has that mean ε, and the sunlight is AM1.5G. The sphere is far smaller than the wavelength, and a value for a range is a mean over photon energy. The dip is the lowest clear local minimum from 390 to 750 nm, and its place is only rough.", "The lowest plasmon is taken as the first energy at which ε₁ rises through zero with an ε₂ under 2, or under 5 if that zero is sharp. The strongest peak of energy loss can lie far higher. Over 8 eV ε₁ often grazes zero, so the plasmon can be many eV wide, and another zero could have counted. Its energy hasn't been tested against measurement."], "values": {"unscreened_plasma_energy_of_free_electrons_eV": 9.07, "least_unscreened_plasma_energy_over_polarisations_eV": 8.89, "polarisation_of_plasmon_and_onset": "none, as they are those of the mean ε", "lowest_plasmon_eV": 15.03, "interband_onset_eV": null, "reflectance_percent": {"450 nm": 89, "550 nm": 88, "633 nm": 85, "650 nm": 84}, "permittivity_at_633_nm": {"ε1": -45, "ε2": 34}, "dip_in_reflectance": {"wavelength_nm": 720, "reflectance_percent": 82}, "interband_ε2": {"0.5 eV": 143, "0.75 eV": 83, "1 eV": 49, "1.25 eV": 31, "1.5 eV": 29, "2 eV": 31, "3 eV": 7.0, "5 eV": 1.3}, "plasmonic_quality_−ε1/ε2_at_633_nm": 1.3, "colour_CIELAB": {"L*": 95, "a*": -1, "b*": -1, "C*": 2}, "sunlight_absorbed_by_an_opaque_piece_percent": 11, "daylight_through_a_10_nm_film_percent": 8, "width_of_hyperbolic_range_eV": 0.0, "absorption_of_a_small_sphere_in_water_um2_per_um3": {"400 to 700 nm": 3.4, "700 to 1350 nm": 1.2}, "mean_interband_ε2_from_800_to_2500_nm": 60}, "structure": {"cell": {"a": 8.19, "b": 8.147, "c": 8.146}, "sites": [["Mg", "2a", 0, 0, 0], ["Mg", "4c", 0.253, 0, 0.2545], ["Al", "2a", 0, 0, 0.5057], ["Al", "2b", 0.5, 0, -0.0012], ["Al", "2b", 0.5, 0, 0.5082], ["Al", "4c", 0.2521, 0, 0.7517], ["Al", "4d", 0, 0.2464, 0.7518], ["Al", "4e", 0.5, 0.2454, 0.7542], ["Al", "8f", 0.2526, 0.2483, 0.5033]], "relaxed_in": "r²SCAN", "starting_structure": "a calculated one from the Alexandria database"}, "ground_state": {"method": "r²SCAN", "program": "dft", "energy_above_hull_meV_per_atom": 31, "magnetic_order": "none"}, "notes_on_the_results": {"notes": ["The free electrons' plasma energy is 9.07 eV (9.3 along a, 9.1 along b and 8.9 along c). With the transitions between bands, the lowest plasmon lies at 15.03 eV, where the mean ε₁ rises through zero and ε₂, with the free electrons' part, is 0.04.", "Up to 8 eV, the mean ε₂ of the transitions between bands has a local peak of 38 at 1.8 eV. It is already over 1 at 0.3 eV, the lowest energy that is looked at, so no onset is given. A clear window, in which it stays under 1 just above the plasmon, is looked for only where the plasmon lies under 5 eV.", "The absorption of a small sphere of it in water has no strong, clear peak between 0.5 and 5 eV, but rises to 30 μm² per μm³ by 5 eV. The sphere's plasmon needs ε₁ near −3.5 and a small ε₂."]}, "run_times": {"this_property": ["r²SCAN single point with independent-particle optics (16 atoms, 216 k-points, 119 bands, k·p interpolation between the k-points): 3.5 min on 4 vCPUs (AMD EPYC)."]}}